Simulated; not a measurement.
{"formula": "GeSi2As3", "space_group": "C2/m", "property": "point defect", "of": {"defect": "Ge vacancy"}, "method": {"name": "HSE06 supercell at one k-point, with the atoms held where r²SCAN+rVV10 left them after a search in PBEsol, and corrected for its size", "program": "VASP 6.6.1, with our DFT code for the band gap and the permittivities, and pydefect 0.10.1 for the correction"}, "notes": ["Charges from +2 to −4 were calculated, in a supercell of 48 atoms whose images lie 9.8 Å apart. There, at one mean-value k-point, away from Γ, VASP relaxed 26 defect structures with PBEsol, and then, with r²SCAN+rVV10, the best at each charge that the defect held. A relaxation stops, often at its first step in the second functional, once it is predicted to gain under 4 meV more in the first or 8 meV in the second, and that gain is counted. One that runs out of steps may have up to 50 meV left. The size correction (after Kumagai and Oba) uses a static permittivity of 8.8 to 12.5 by axis."], "caution": "Some of these results are doubtful; see the notes after them.", "structure": {"cell": {"a": 16.132, "b": 3.707, "c": 9.63, "beta": 105.05}, "sites": [["Ge", "4i", 0.0682, 0, 0.0923], ["Si", "4i", 0.262, 0, 0.7066], ["Si", "4i", 0.3683, 0, 0.582], ["As", "4i", 0.0388, 0, 0.3325], ["As", "4i", 0.3344, 0, 0.3269], ["As", "4i", 0.3426, 0, 0.9507]], "relaxed_in": "r²SCAN+rVV10", "starting_structure": "a calculated one from the Open Quantum Materials Database"}, "values": {"host_band_gap_eV": 1.25, "further_charges_may_be_stable": true}, "ground_state": {"method": "r²SCAN+rVV10", "program": "our DFT code", "energy_above_hull_meV_per_atom": 0, "magnetic_order": "none"}, "notes_on_the_results": {"notes": ["VASP then ran HSE06 on four of the defect's structures and on the perfect cell, with the atoms held. Those are the states that were stable in r²SCAN or might become so, and the hybrid hasn't tested any other charge. The valence-band top is the perfect cell's highest level, moved by r²SCAN's step from its k-point to the true top, and the gap of 1.3 eV is HSE06's by our DFT code.", "As the Fermi level rises through the gap, the defect's charge goes from 0 to −1, then −2. (0/−1) lies 0.97 eV above the valence-band top and 0.28 eV below the conduction-band bottom. (−1/−2) lies 1.20 eV above the valence-band top and 0.05 eV below the conduction-band bottom. No positive state was found to be stable in the gap.", "Counting from the valence-band top, the study from r²SCAN+rVV10's energies, in the same gap, has (0/−1) at 0.81 eV; (−1/−2) at 1.12 eV.", "At a charge of 0, one As atom nearby moves 2.3 Å, into the empty site, and then has 2 As at 2.46 to 2.55 Å and 1 Ge at 2.49 Å, and 6 atoms have between them formed 2 As–As bonds of 2.46 to 2.55 Å, 1 As–Ge bond of 2.49 Å and 1 Ge–Si bond of 2.67 Å. At a charge of −1, with one unpaired electron and 44% of the atoms' spin on one Si and one Ge, one As atom nearby moves 2.2 Å, into the empty site, and then has 2 As at 2.49 to 2.54 Å and 1 Ge at 2.50 Å. At a charge of −2, one As atom nearby moves 1.4 Å towards the site, and then has 1 Si at 2.57 Å, 2 As at 2.57 to 2.73 Å and 2 Ge at 2.80 to 2.88 Å.", "That near the conduction-band bottom, and at so high a charge, (−1/−2) may not lie in the gap at all, given the error of the correction for the cell's size.", "At a charge of 0 and −1 it has in effect become As on Ge's site beside a vacancy of As. No barrier to that change was calculated, so a plain vacancy may persist, with other levels. Only the nearest neighbours are listed, so longer bonds may be left out.", "The study in r²SCAN has these doubts, which the hybrid hasn't tested. Two or more of the vacancy's holes can bond the anions around it in many ways, and the search began from few of those. In our tests on cations' vacancies a wider one lowered some states by over 1 eV, and changed the stable charges of 25 of 38, mostly by adding a positive one low in the gap. So at the charges that hold that many holes the energy may be too high, and a stable charge or a level may be missing or wrong.", "The charge −1 is stable by only 0.11 eV, which is within this method's error, so it may not be stable at all.", "The remaining notes are on the crystal's structure and ground state.", "At its size, the gap in r²SCAN+rVV10 is typically 20 to 40% too narrow, by our tests, and can be under half the real one."], "on_the_method": {"known_error": "This sort of defect wasn't checked systematically, but donors' levels deeper than 0.1 eV were 0.3 eV from measured ones on average, and anion vacancies' 0.5 eV."}}, "run_times": {"this_property": ["Our DFT code, r²SCAN single point, 2 runs (12 atoms): 7 s (36 k-points) and 13 s (144 k-points) on 4 vCPUs (AMD EPYC).", "Our DFT code, r²SCAN single point with band energies (12 atoms, 36 k-points, bands at 90 k-points): 5 s on 16 vCPUs (AMD EPYC).", "Our DFT code, r²SCAN single point with band energies, 2 runs (12 atoms, 36 k-points): 13 s (bands at 32 k-points) and 16 s (bands at 45 k-points) on 4 vCPUs (AMD EPYC).", "Our DFT code, HSE06 single point with band energies (12 atoms, 60 k-points, bands at 4 k-points): 2.5 min on 16 vCPUs (AMD EPYC).", "Our DFT code, r²SCAN single point with band energies (12 atoms, 81 k-points, bands at 4 k-points): 12 s on 4 vCPUs (AMD EPYC).", "Our DFT code, r²SCAN DFPT Γ-point phonons, permittivity and Born charges with their ground state (12 atoms, 96 k-points, further k-points of its own for the field's response): 1.9 min on 16 vCPUs (AMD EPYC).", "pydefect, finite-size charge corrections, 31 runs: 2 to 4 s each on 4 vCPUs, summing to 77 s.", "Its runs, timed or not, include those on the perfect crystal, and the semilocal search for the defect's structures."]}}